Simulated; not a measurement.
{"formula": "Cs2AgAsBr6", "space_group": "Fm-3m", "property": "orbital make-up of the electronic states", "method": {"name": "r²SCAN+rVV10, with Löwdin's projections of the states", "program": "our DFT code", "known_error": "In our tests on 61 crystals, our DFT code and VASP agreed within 0.05 eV on a centre and 1 point on a share nine times in ten, but another choice of orbitals often changes a share by 10 to 60% of itself, and typically moves a centre by 0.1 eV, or by 0.3 for an early metal's d and 0.7 for a metal's p."}, "notes": ["Our DFT code projects the states on free atoms' orbitals, made orthogonal by Löwdin's method, and our own script averages over energy, so counts and shares are approximate.", "A shell's centre is the mean energy of the middle 80% of its filled states, over all its element's atoms, and its marks are the means around their 10% and 90% points. Its count includes its share of the bonds, so a formally empty shell has one too.", "Energies are from the valence-band top, and states are counted down to −12 eV, or −17 for Cs 5p, As 4s, As 4p and Br 4p. A shell may have gaps between its marks, so its centre is a mean and needn't be a level. Weight in a distant band can pull a mark far out, and the centre too.", "The shares of the highest filled and the lowest empty state are means over any states that are degenerate with them. Those within 0.3 eV can differ, since a flatter band nearby can outweigh that state.", "The rest of the states lies in shells that aren't named, such as most elements' outer s, or in no orbital, as between the atoms. At the lowest empty state it is so large that the named shells are a poor description. Most metals' empty p shells aren't projected on, so their neighbours' counts and shares take in part of that weight.", "The empty d shell of Cs isn't projected on, so the other atoms' shares take in part of that weight.", "These states are calculated without spin–orbit coupling, which would split Br 4p and Cs 5p.", "The remaining notes are on the crystal's structure and ground state.", "r²SCAN+rVV10 puts Cu's and Ag's filled d levels too high, so such a compound's gap is typically 1 to 2 eV too narrow, and can close."], "structure": {"cell": {"a": 10.862}, "sites": [["Cs", "8c", 0.25, 0.25, 0.25], ["Ag", "4a", 0, 0, 0], ["As", "4b", 0.5, 0.5, 0.5], ["Br", "24e", 0.2558, 0, 0]], "relaxed_in": "r²SCAN+rVV10", "starting_structure": "a calculated one from the Materials Project"}, "values": {"filled_shells": {"Cs 5p": {"electrons_per_atom": 6.0, "centre_eV": -7.66, "lower_mark_eV": -7.7, "upper_mark_eV": -7.6}, "Ag 4d": {"electrons_per_atom": 9.8, "centre_eV": -3.2, "lower_mark_eV": -4.3, "upper_mark_eV": -1.6}, "As 4s": {"electrons_per_atom": 2.0, "centre_eV": -10.29, "lower_mark_eV": -15.0, "upper_mark_eV": -1.8}, "As 4p": {"electrons_per_atom": 2.4, "centre_eV": null, "lower_mark_eV": null, "upper_mark_eV": -2.1}, "Br 4p": {"electrons_per_atom": 5.5, "centre_eV": -2.47, "lower_mark_eV": -4.7, "upper_mark_eV": -1.4}}, "shares_within_0.3_eV_of_the_valence_band_top_percent": {"Br 4p": 65, "Ag 4d": 20, "As 4s": 12, "As 4p": 2, "the rest": 2}, "shares_within_0.3_eV_of_the_conduction_band_bottom_percent": {"As 4p": 51, "Br 4p": 13, "the rest": 36}, "shares_of_the_highest_filled_state_percent": {"Br 4p": 66, "Ag 4d": 21, "As 4s": 12, "the rest": 1}, "shares_of_the_lowest_empty_state_percent": {"As 4p": 52, "Br 4p": 8, "the rest": 40}}, "ground_state": {"method": "r²SCAN+rVV10", "program": "our DFT code", "energy_above_hull_meV_per_atom": 1, "magnetic_order": "none"}, "notes_on_the_results": {"notes": ["Part of As 4p lies far down, among the s bands, which pull its lower mark down to −12.7 eV, and can pull its centre too, which comes out at −5.23 eV, so neither is given as a value.", "The highest energy at which Cs 5p holds most of the states is −7.57 eV, and the next band begins 2.00 eV above that."]}, "run_times": {"this_property": ["Our DFT code, r²SCAN+rVV10 single point with density of states (10 atoms, 4×4×4 k-mesh, 9×9×9 k-mesh for the density of states): 12 s on 16 vCPUs (Intel Xeon)."]}}